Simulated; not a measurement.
{"formula": "Sr2ScRhO6", "space_group": "Fm-3m", "property": "optical response and colour of a metal", "method": {"name": "r²SCAN", "program": "dft", "known_error": "In our tests on 21 metals, its reflectance near 633 nm missed the measured one by 4 percentage points in the median, but by 19 to 28 in copper, TiN and AuAl₂, and in an earlier test by 38 in VN."}, "notes": ["The spectrum is that of independent particles, without local fields or spin–orbit coupling. The free electrons' damping isn't calculated, but taken as 0.1 eV. The transitions between bands are smeared by 0.1 eV, and their lifetimes, which would smooth peaks and dips, are left out.", "A reflectance is a flat surface's at normal incidence, and the colour is that of its mirror reflection in daylight. They and ε are means over polarisations. The film is free-standing and has that mean ε, and the sunlight is AM1.5G. The sphere is far smaller than the wavelength, and a value for a range is a mean over photon energy. The dip is the lowest clear local minimum from 390 to 750 nm, and its place is only rough.", "These are the figures of the magnetic order that is given, and can change much with that order. The plasma energy and colour can be far off if the moments are false.", "The lowest plasmon is taken as the first energy at which ε₁ rises through zero with an ε₂ under 2, or under 5 if that zero is sharp. The strongest peak of energy loss can lie far higher.", "The remaining notes are on the crystal's structure and ground state.", "Without a U, r²SCAN can turn an insulating oxide or halide with moments into a metal.", "r²SCAN can give a metal moments that are too large, or that the real one lacks, and can choose the wrong order."], "caution": "The crystal's structure or ground state is in some doubt; see the notes after the results.", "structure": {"cell": {"a": 7.968}, "sites": [["Sr", "8c", 0.25, 0.25, 0.25], ["Sc", "4a", 0, 0, 0], ["Rh", "4b", 0.5, 0.5, 0.5], ["O", "24e", 0.2571, 0, 0]], "relaxed_in": "r²SCAN", "starting_structure": "a calculated one from the Alexandria database"}, "values": {"unscreened_plasma_energy_of_free_electrons_eV": 2.08, "lowest_plasmon_eV": 0.91, "interband_onset_eV": null, "width_of_clear_window_above_plasmon_eV": 0.3, "reflectance_percent": {"450 nm": 9, "550 nm": 10, "633 nm": 22, "650 nm": 24}, "permittivity_at_633_nm": {"ε1": 1.6, "ε2": 4.2}, "dip_in_reflectance": {"wavelength_nm": 510, "reflectance_percent": 8}, "interband_ε2": {"0.5 eV": 1.8, "0.75 eV": 0.35, "1 eV": 0.34, "1.25 eV": 1.1, "1.5 eV": 2.7, "2 eV": 3.7, "3 eV": 0.48, "5 eV": 4.0}, "colour_CIELAB": {"L*": 41, "a*": 18, "b*": 8, "C*": 20}, "sunlight_absorbed_by_an_opaque_piece_percent": 78, "daylight_through_a_10_nm_film_percent": 80, "absorption_of_a_small_sphere_in_water_um2_per_um3": {"400 to 700 nm": 10, "700 to 1350 nm": 4.7}, "mean_interband_ε2_from_800_to_2500_nm": 0.97}, "ground_state": {"method": "r²SCAN", "program": "dft", "energy_above_hull_meV_per_atom": 0, "magnetic_order": "ferromagnetic"}, "notes_on_the_results": {"notes": ["With the transitions between bands, the lowest plasmon lies at 0.91 eV, where the mean ε₁ rises through zero and ε₂, with the free electrons' part, is 0.82.", "Up to 8 eV, the mean ε₂ of the transitions between bands has local peaks of 6.2 at 1.8 eV, 5.6 at 5.3 eV and 7.2 at 6.6 eV. It is already over 1 at 0.3 eV, the lowest energy that is looked at, so no onset is given. But it falls under 1 higher up. Counting only energies below 5 eV, it stays there longest from 2.57 eV, and that stretch ends at 3.70 eV. It stays under 1 from the plasmon up to 1.20 eV, which is a clear window of 0.30 eV.", "Between 0.5 and 5 eV, a small sphere of it in water absorbs with its most prominent peak at 0.76 eV, where its cross-section for each volume is 63 μm² per μm³ and ε is −3.5 + 1.3i. The sphere's plasmon needs ε₁ near −3.5 and a small ε₂.", "The remaining notes are on the crystal's structure and ground state.", "The Rh ions lie on a symmetry axis and, by a rough count from the net moment, may have their d level partly filled. Uniform strains that split it led to no clearly lower state, but no run started from a Jahn–Teller distortion that alternates from ion to ion. So r²SCAN could have missed a gap that needs such a distortion, or an order of the orbitals or charges.", "The ground state leaves out spin–orbit coupling, which is strong on Rh, and can change or remove the moments, and with them the order and any gap."]}, "run_times": {"this_property": ["r²SCAN single point with independent-particle optics (10 atoms, 1,024 k-points, 104 bands, k·p interpolation between the k-points, spin-polarised): 40 s on 4 vCPUs (AMD EPYC)."]}}